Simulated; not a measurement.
{"formula": "C13H16BF2NO3", "space_group": "P1", "property": "effective masses", "method": {"name": "r²SCAN+rVV10 without spin–orbit coupling or phonons, as the bare bands' conductivity masses, averaged over each edge's carriers at 300 K", "program": "The DFT code and BoltzTraP2 26.3.1"}, "notes": ["A carrier's mass is the harmonic mean over directions.", "The distance to the next band is the least at one k-point, among the states within 0.1 eV of the edge.", "Values are capped at 50 mₑ. A heavier mass is only rough, and the interpolation's noise can make it far too light.", "Coordinates of k are in the reciprocal axes of the conventional cell.", "The remaining notes are on the crystal's structure and ground state.", "In a crystal of molecules, the gap in r²SCAN+rVV10 was typically 35 to 45% narrower than by G₀W₀ in our tests."], "caution": "The crystal's structure or ground state is in some doubt; see the notes after the results.", "values": {"electron_mass_mₑ": 7.2, "electron_masses_by_direction_mₑ": {"along a": 2.4, "at 6° from b": "over 50", "normal to the ab plane": "over 50"}, "electron_density_of_states_mass_mₑ": 9.1, "effective_density_of_conduction_states_at_300_K_per_cm3": 6.9e+20, "conduction_bottom_at": "zone-boundary point k = (0, 0, 0.5)", "distance_to_the_next_conduction_band_eV": 0.17, "hole_mass_mₑ": 9.4, "hole_masses_by_direction_mₑ": {"along a": 3.2, "at 14° from b": "over 50", "at 12° from the normal to the ab plane": "over 50"}, "hole_density_of_states_mass_mₑ": 9.7, "effective_density_of_valence_states_at_300_K_per_cm3": 7.5e+20, "valence_top_at": "zone-boundary point k = (0, 0, 0.5)", "distance_to_the_next_valence_band_eV": 0.09}, "structure": {"cell": {"a": 7.844, "b": 9.287, "c": 9.241, "alpha": 96.43, "beta": 96.99, "gamma": 96}, "sites": [["C", "1a", 0, 0, 0], ["C", "1a", 0.007, 0.0797, 0.8827], ["C", "1a", 0.0238, 0.6247, 0.2393], ["C", "1a", 0.0519, 0.5366, 0.7674], ["C", "1a", 0.065, 0.0436, 0.1474], ["C", "1a", 0.0862, 0.2279, 0.8796], ["C", "1a", 0.0796, 0.6599, 0.6732], ["C", "1a", 0.0961, 0.396, 0.6835], ["C", "1a", 0.1584, 0.1742, 0.2123], ["C", "1a", 0.1851, 0.3188, 0.9985], ["C", "1a", 0.2134, 0.2943, 0.1438], ["C", "1a", 0.2872, 0.4081, 0.6647], ["C", "1a", 0.3901, 0.8965, 0.4369], ["C", "1a", 0.4861, 0.3532, 0.5022], ["C", "1a", 0.5141, 0.7803, 0.4397], ["C", "1a", 0.5101, 0.0471, 0.8966], ["C", "1a", 0.5271, 0.9469, -0.0044], ["C", "1a", 0.5638, 0.1968, 0.9197], ["C", "1a", 0.593, 0.7706, 0.5971], ["C", "1a", 0.6042, 0.9705, 0.1489], ["C", "1a", 0.6595, 0.8151, 0.3468], ["C", "1a", 0.6426, 0.2835, 0.0466], ["C", "1a", 0.675, 0.1042, 0.2306], ["C", "1a", 0.6918, 0.2406, 0.1842], ["C", "1a", 0.7727, 0.6913, 0.3297], ["C", "1a", 0.867, 0.5167, 0.8015], ["H", "1a", -0.0085, 0.6374, 0.57], ["H", "1a", 0.0216, 0.3821, 0.5736], ["H", "1a", 0.0656, 0.57, 0.3336], ["H", "1a", 0.0366, 0.964, 0.2213], ["H", "1a", 0.0542, 0.7633, 0.73], ["H", "1a", 0.1344, 0.6793, 0.1991], ["H", "1a", 0.1414, 0.565, 0.8693], ["H", "1a", 0.1923, 0.1841, 0.3305], ["H", "1a", 0.2123, 0.6742, 0.6476], ["H", "1a", 0.2487, 0.4203, 0.9738], ["H", "1a", 0.2919, 0.3841, 0.2153], ["H", "1a", 0.2854, 0.8709, 0.5012], ["H", "1a", 0.3312, 0.9053, 0.3255], ["H", "1a", 0.4434, 0.6746, 0.3909], ["H", "1a", 0.458, 1.0035, 0.4844], ["H", "1a", 0.4485, 0.0006, 0.7874], ["H", "1a", 0.4793, 0.2949, 0.3927], ["H", "1a", 0.4942, 0.7358, 0.6636], ["H", "1a", 0.5529, 0.2947, 0.5829], ["H", "1a", 0.5516, 0.463, 0.5066], ["H", "1a", 0.5378, 0.2545, 0.8253], ["H", "1a", 0.6576, 0.877, 0.6488], ["H", "1a", 0.6882, 0.6933, 0.6021], ["H", "1a", 0.665, 0.3994, 0.0392], ["H", "1a", 0.7241, 0.101, 0.3449], ["H", "1a", 0.745, 0.9111, 0.4024], ["H", "1a", 0.7512, 0.3288, 0.2681], ["H", "1a", 0.7762, 0.4827, 0.7011], ["H", "1a", 0.8309, 0.618, 0.8539], ["H", "1a", 0.8482, 0.434, 0.875], ["H", "1a", 0.93, 0.8912, 0.9717], ["H", "1a", 0.9485, 0.5455, 0.1529], ["B", "1a", 0.5175, 0.7181, 0.0728], ["B", "1a", 0.9452, 0.1269, 0.6427], ["O", "1a", 0.3087, 0.359, 0.5275], ["O", "1a", 0.4044, 0.452, 0.7622], ["O", "1a", 0.4707, 0.8084, 0.9537], ["O", "1a", 0.7348, 0.5674, 0.3533], ["O", "1a", 0.9198, 0.7374, 0.2813], ["O", "1a", 0.9332, 0.0204, 0.7511], ["N", "1a", 0.051, 0.2591, 0.7418], ["N", "1a", 0.5948, 0.8407, 0.1987], ["F", "1a", 0.0264, 0.0745, 0.5261], ["F", "1a", 0.373, 0.6343, 0.1042], ["F", "1a", 0.6414, 0.6299, 0.0359], ["F", "1a", 0.7804, 0.1571, 0.5888]], "relaxed_in": "r²SCAN+rVV10", "starting_structure": "a measured one from the Crystallography Open Database"}, "ground_state": {"method": "r²SCAN+rVV10", "program": "dft", "energy_above_hull_meV_per_atom": 187, "magnetic_order": "none"}, "notes_on_the_results": {"notes": ["Electrons, whose edge lies at the zone-boundary point k = (0, 0, 0.5): 2.43 mₑ along a, 170 at 6° from b and 12000 normal to the ab plane, with a harmonic mean of 7.19. Their density-of-states mass, with all bands and valleys, is 9.13 mₑ. At the edge's own wavevector, the next band lies 0.23 eV higher. Among the states within 0.1 eV of the edge, that vertical distance falls to about 0.17 eV.", "Holes, whose edge lies at the zone-boundary point k = (0, 0, 0.5): 3.23 mₑ along a, 150 at 14° from b and 250 at 12° from the normal to the ab plane, with a harmonic mean of 9.38. Their density-of-states mass, with all bands and valleys, is 9.67 mₑ. At the edge's own wavevector, the next band lies 0.23 eV lower. Among the states within 0.1 eV of the edge, that vertical distance falls to about 0.09 eV.", "The remaining notes are on the crystal's structure and ground state.", "The crystal's relaxation moved far from the starting structure.", "Its volume ends 7% smaller than in the measured structure from which it began. The calculation leaves out thermal and zero-point expansion."], "on_the_method": {"known_error": "We have no test on crystals of molecules or on bands as narrow as its electrons' and holes', whose masses depend strongly on the functional, and whose real carriers often hop as small polarons."}}, "run_times": {"this_property": ["r²SCAN+rVV10 single point with band energies, 5 runs (72 atoms, 18 k-points): from 28 s (bands at 1 k-point) to 4.3 min (bands at 320 k-points) on 16 vCPUs (Intel Xeon), summing to 13 min.", "BoltzTraP2, band interpolation and Boltzmann transport (72 atoms, 6 bands, 306 irreducible k-points): 2 s on 4 vCPUs (AMD EPYC).", "Together these used 3.4 vCPU-hours."]}}